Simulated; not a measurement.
{"formula": "Zr4Ga5Al", "space_group": "P4/m", "property": "plasma frequency and Fermi velocity", "method": {"name": "r²SCAN", "program": "The DFT code and BoltzTraP2 26.3.1", "known_error": "In our tests on 28 metals, its plasma frequencies missed the measured ones by 13% in the median and were mostly too high, most of all in the magnets Fe and FeSn, at 1.7 and 2.6 times the measured."}, "notes": ["BoltzTraP2 interpolated the bands from 156 irreducible k-points. The sums over the Fermi surface are at 300 K, without spin–orbit coupling. The plasma frequency is Drude's, unscreened. All electrons are taken to have one mean free path λ, which isn't calculated. Correlations that make electrons heavier are left out."], "values": {"plasma_frequency_eV": 3.6, "rms_fermi_velocity_1e5_m_per_s": 4.31, "resistivity_times_mean_free_path_1e-16_ohm_m2": 17.7, "lowest_plasma_frequency_eV": 3.09, "highest_plasma_frequency_eV": 3.83, "resistivity_times_mean_free_path_along_best_axis_1e-16_ohm_m2": 16.4, "resistivity_times_mean_free_path_along_worst_axis_1e-16_ohm_m2": 21.0}, "structure": {"cell": {"a": 6.64, "c": 4.174}, "sites": [["Zr", "4j", 0.1937, 0.3645, 0], ["Ga", "1a", 0, 0, 0], ["Ga", "4k", 0.1062, 0.6749, 0.5], ["Al", "1d", 0.5, 0.5, 0.5]], "relaxed_in": "r²SCAN", "starting_structure": "a calculated one from the Open Quantum Materials Database"}, "ground_state": {"method": "r²SCAN", "program": "dft", "energy_above_hull_meV_per_atom": 91, "magnetic_order": "none"}, "notes_on_the_results": {"notes": ["The plasma frequency is 3.83 eV in the ab plane and 3.09 along c, with a root mean square of 3.60. On their own k-mesh, these sums have 0.49 states per eV and atom at the Fermi level.", "The resistivity times λ is 16.4 × 10⁻¹⁶ Ω m² in the ab plane and 21.0 along c, with a harmonic mean of 17.7."]}, "run_times": {"this_property": ["r²SCAN single point with band energies (10 atoms, 250 k-points, bands at 63 k-points): 16 s on 4 vCPUs (AMD EPYC).", "r²SCAN single point with band energies, 2 runs (10 atoms, 250 k-points): 6 s (bands at 156 k-points) and 15 s (bands at 320 k-points) on 16 vCPUs (AMD EPYC).", "BoltzTraP2, band interpolation and Boltzmann transport, 2 runs (10 atoms, 5 bands): 5 s (63 irreducible k-points) and 5 s (156 irreducible k-points) on 4 vCPUs (AMD EPYC).", "Together these used 7.3 vCPU-minutes."]}}